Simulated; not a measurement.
{"formula": "Ta3TeI4Cl3", "space_group": "P3m1", "property": "electric field gradients and quadrupole couplings", "method": {"name": "r²SCAN+rVV10", "program": "dft", "known_error": "In our tests on 74 crystals, 83 quadrupole couplings of various elements lay typically 10% from the measured ones, and within 25% four times in five, though small ones can be far off."}, "notes": ["The gradients are for atoms at rest. Vzz is the tensor's principal value of largest size. A coupling is the size of eQVzz/h, for the isotope's tabulated quadrupole moment Q (Stone, IAEA, INDC(NDS)-0833, 2021). A site's number counts its element's sites in the structure's order.", "Spin–orbit coupling is left out, which can move the gradients at and beside Ta, Te and I. In our tests it moved some heavy elements' by next to nothing, and Bi's in Bi₂Se₃ by over half."], "caution": "Some of these results are doubtful; see the notes after them.", "values": {"sites": {"Ta": {"Vzz_1e21_V_per_m2": -15.3, "asymmetry": 0.16, "isotope": "181Ta", "quadrupole_coupling_size_MHz": 1173, "highest_NQR_line_MHz": 251}, "Te": {"Vzz_1e21_V_per_m2": 0.074, "asymmetry": 0.0}, "I1": {"Vzz_1e21_V_per_m2": -14.1, "asymmetry": 0.0, "isotope": "127I", "quadrupole_coupling_size_MHz": 234, "highest_NQR_line_MHz": 70.3}, "I2": {"Vzz_1e21_V_per_m2": -29.2, "asymmetry": 0.96, "isotope": "127I", "quadrupole_coupling_size_MHz": 486, "highest_NQR_line_MHz": 129}, "Cl": {"Vzz_1e21_V_per_m2": -6.14, "asymmetry": 0.18, "Vzz_axis": "at 89° to its shortest bond (to Ta)", "isotope": "35Cl", "quadrupole_coupling_size_MHz": 12.1, "highest_NQR_line_MHz": 6.1}}}, "structure": {"cell": {"a": 7.432, "c": 6.725}, "sites": [["Ta", "3d", 0.1295, 0.8705, 0], ["Te", "1a", 0, 0, 0.3165], ["I", "1b", "1/3", "2/3", 0.7656], ["I", "3d", 0.5026, 0.4974, 0.225], ["Cl", "3d", 0.8432, 0.1568, 0.7695]], "relaxed_in": "r²SCAN+rVV10", "starting_structure": "a calculated one, made by putting other elements into a structure from the Materials Project or the Crystallography Open Database and relaxing it with the learned potential PET-OMat"}, "ground_state": {"method": "r²SCAN+rVV10", "program": "dft", "energy_above_hull_meV_per_atom": 6, "magnetic_order": "none"}, "notes_on_the_results": {"notes": ["By Löwdin's projections, Cl's p orbital along the axis of Vzz holds 1.82 electrons, and the two across it 1.72 each on average. These counts move charge from anions to cations, so they compare only between sites with like neighbours, and to about 0.03 electron. In our tests an imbalance of under 0.2 electron followed the gradient poorly.", "Where the asymmetry is near 1, Vzz's sign and axis say little.", "The remaining notes are on the crystal's structure and ground state.", "At its size, the gap in r²SCAN+rVV10 is typically 20 to 40% too narrow, by our tests, and can be under half the real one."]}, "run_times": {"this_property": ["r²SCAN+rVV10 single point with electric field gradients (11 atoms, 150 k-points): 57 s on 4 vCPUs (Intel Xeon).", "r²SCAN+rVV10 single point (11 atoms, 150 k-points): 35 s on 4 vCPUs (Intel Xeon).", "Together these used 6.1 vCPU-minutes."]}}